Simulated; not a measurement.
{"formula": "Tl2PbIn2I6", "space_group": "C2/m", "property": "orbital make-up of the electronic states", "method": {"name": "r²SCAN+rVV10, with Löwdin's projections of the states", "program": "our DFT code", "known_error": "In our tests on 61 crystals, our DFT code and VASP agreed within 0.05 eV on a centre and 1 point on a share nine times in ten, but another choice of orbitals often changes a share by 10 to 60% of itself, and typically moves a centre by 0.1 eV, or by 0.3 for an early metal's d and 0.7 for a metal's p."}, "notes": ["Our DFT code projects the states on free atoms' orbitals, made orthogonal by Löwdin's method, and our own script averages over energy, so counts and shares are approximate.", "A shell's centre is the mean energy of the middle 80% of its filled states, over all its element's atoms, and its marks are the means around their 10% and 90% points. Its count includes its share of the bonds, so a formally empty shell has one too.", "Energies are from the valence-band top, and states are counted down to −17 eV. A shell may have gaps between its marks, so its centre is a mean and needn't be a level. Weight in a distant band can pull a mark far out, and the centre too.", "The shares of the highest filled and the lowest empty state are means over any states that are degenerate with them. Those within 0.3 eV can differ, since a flatter band nearby can outweigh that state.", "The rest of the states lies in shells that aren't named, such as most elements' outer s, or in no orbital, as between the atoms.", "These states are calculated without spin–orbit coupling, which would split I 5p, In 5p, Pb 6p and Tl 6p.", "The remaining notes are on the crystal's structure and ground state.", "Without spin–orbit coupling, the gap in r²SCAN+rVV10 of a compound of Pb, Bi or Po can be far wider than the real one, as it is in PbTe and Bi₂Te₃.", "With spin–orbit coupling a gap in r²SCAN+rVV10 is usually too narrow, so it needn't be nearer the real one than the gap without."], "values": {"filled_shells": {"Tl 6s": {"electrons_per_atom": 2.0, "centre_eV": -4.66, "lower_mark_eV": -5.5, "upper_mark_eV": -1.2}, "Tl 6p": {"electrons_per_atom": 1.0, "centre_eV": null, "lower_mark_eV": null, "upper_mark_eV": -1.2}, "Pb 6s": {"electrons_per_atom": 2.0, "centre_eV": -7.69, "lower_mark_eV": -9.1, "upper_mark_eV": -2.4}, "Pb 6p": {"electrons_per_atom": 1.6, "centre_eV": null, "lower_mark_eV": null, "upper_mark_eV": -2.1}, "In 5s": {"electrons_per_atom": 2.0, "centre_eV": -2.84, "lower_mark_eV": -4.5, "upper_mark_eV": -0.3}, "In 5p": {"electrons_per_atom": 1.0, "centre_eV": null, "lower_mark_eV": null, "upper_mark_eV": -1.7}, "I 5p": {"electrons_per_atom": 5.2, "centre_eV": -2.21, "lower_mark_eV": -4.0, "upper_mark_eV": -1.0}}, "shares_within_0.3_eV_of_the_valence_band_top_percent": {"I 5p": 56, "In 5s": 33, "Tl 6s": 5, "Tl 6p": 3, "In 5p": 1, "the rest": 2}, "shares_within_0.3_eV_of_the_conduction_band_bottom_percent": {"Tl 6p": 34, "Pb 6p": 23, "In 5p": 22, "I 5p": 5, "the rest": 15}, "shares_of_the_highest_filled_state_percent": {"I 5p": 56, "In 5s": 30, "Tl 6s": 8, "Tl 6p": 3, "Pb 6p": 1, "the rest": 2}, "shares_of_the_lowest_empty_state_percent": {"Tl 6p": 41, "Pb 6p": 22, "In 5p": 19, "I 5p": 2, "the rest": 16}}, "structure": {"cell": {"a": 8.292, "b": 14.521, "c": 8.326, "beta": 110.94}, "sites": [["Tl", "4g", 0, 0.1709, 0], ["Pb", "2c", 0, 0, 0.5], ["In", "4h", 0, 0.3284, 0.5], ["I", "4i", 0.2388, 0, 0.2622], ["I", "8j", 0.2518, 0.1518, 0.7501]], "relaxed_in": "r²SCAN+rVV10", "starting_structure": "a calculated one from the Alexandria database"}, "ground_state": {"method": "r²SCAN+rVV10", "program": "our DFT code", "energy_above_hull_meV_per_atom": 51, "magnetic_order": "none"}, "notes_on_the_results": {"notes": ["Part of Tl 6p lies far down, among the s bands, which pull its lower mark down to −12.5 eV, and can pull its centre too, which comes out at −4.06 eV, so neither is given as a value.", "Part of Pb 6p lies far down, among the s bands, which pull its lower mark down to −11.3 eV, and can pull its centre too, which comes out at −3.78 eV, so neither is given as a value.", "Part of In 5p lies far down, among the s bands, which pull its lower mark down to −12.5 eV, and can pull its centre too, which comes out at −3.81 eV, so neither is given as a value."]}, "run_times": {"this_property": ["Our DFT code, r²SCAN+rVV10 single point with density of states (11 atoms, 4×4×4 k-mesh, 448-point k-mesh for the density of states): 49 s on 16 vCPUs (Intel Xeon)."]}}